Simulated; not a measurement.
{"formula": "Zr2FeIr3Si4", "space_group": "P-4m2", "property": "magnetocrystalline anisotropy and orbital moments", "method": {"name": "r²SCAN with spin–orbit coupling, in the projected form, by second variation, summed by tetrahedra", "program": "dft", "known_error": "On 20 ferromagnetic metals in our tests, given their measured structures and orders, it had the measured easy direction for 16 and the anisotropy constant within a factor of two for 10, but another order can reverse its sign. r²SCAN has no unique form for spins that can tilt. On 60 random magnets with small cells, in the DFT code but with smearing, older PAW data and coarser k-meshes, the spin–orbit part in its multicollinear form, which we trust less, differed from the projected form's by a median of 21%, and had the other sign for 6. In the projected form, second variation came within 10% of self-consistent runs for 56 of the 58 of those that had both."}, "notes": ["In the calculated order, spins are opposed in half of the Fe–Fe pairs at 3.94 Å and in all at 5.57 Å. The real crystal's pattern can be another.", "With so heavy an element, second variation can be a third off a self-consistent result.", "The anisotropy is for 0 K, and includes the dipolar energy. We haven't tested the orbital moments against measurements.", "The remaining notes are on the crystal's structure and ground state.", "r²SCAN puts the magnetic metals Cr, Fe and Co too low in energy beside many of their compounds, so one that has been made can seem unstable, most of all where that element is among its competing phases.", "r²SCAN can give a metal moments that are too large, or that the real one lacks, and can choose the wrong order."], "caution": "The crystal's structure or ground state is in some doubt; see the notes after the results.", "values": {"anisotropy_constant_MJ_per_m3": -6.02, "anisotropy_energy_meV_per_magnetic_atom": -5.8, "easy_plane_at_right_angles_to": "c", "direction_is_clear_of_the_k_point_error": true, "orbital_moments_μB": {"spins along c": {"Zr": 0.007, "Fe": 0.005}, "spins along a": {"Zr": -0.003, "Fe": 0.138}}}, "structure": {"cell": {"a": 3.938, "c": 9.944}, "sites": [["Zr", "2g", 0, 0.5, 0.2369], ["Fe", "1a", 0, 0, 0], ["Ir", "1b", 0.5, 0.5, 0], ["Ir", "2g", 0, 0.5, 0.6337], ["Si", "1c", 0.5, 0.5, 0.5], ["Si", "1d", 0, 0, 0.5], ["Si", "2g", 0, 0.5, 0.8677]], "relaxed_in": "r²SCAN", "starting_structure": "a calculated one from the Alexandria database"}, "ground_state": {"method": "r²SCAN", "program": "dft", "energy_above_hull_meV_per_atom": 76, "magnetic_order": "antiferromagnetic"}, "notes_on_the_results": {"notes": ["Spin–orbit coupling is added to the collinear state by second variation. In r²SCAN the spin moments within atomic spheres are Zr ±0.06 and 0.00; Fe ±1.88 μB.", "The spins lie in the plane at right angles to c. Along c they cost 5.80 meV per magnetic atom more, so K = −6.02 MJ/m³, to within about 0.12 from the k-points and how they are summed. Within the plane, a is easier than b by 0.69 meV per magnetic atom. The order has less symmetry than the crystal, and this is for the domain whose spins are reversed by the shortest step along b and kept by that along a.", "In meV per magnetic atom, the energy along a less that along c is made of −5.59 from spin–orbit coupling in second variation with smearing, −0.20 from removing the smearing and −0.01 from the dipolar fields between the atoms (without a sample's shape). Half the change in each element's spin–orbit energy is Zr −0.20, Fe −0.47, Ir −4.33, Si +0.01. That splits what two elements cause together equally between them, and would add up to the first part if second order were exact.", "Orbital moments are means over a site's atoms, projected on orthogonalised (Löwdin) atomic orbitals, in second variation, and positive where parallel to the atom's spin.", "The dipolar part is summed over the spin density of the run without spin–orbit coupling. It leaves out each atom's field on itself, taking an atom to be all the points that lie nearest to it.", "In its projected form, r²SCAN sees the spin density only along the direction that is being tested, so a tilt of the spins away from that direction has no exchange field.", "The finest k-mesh has 1,440 points. The directions' energies are summed on it by tetrahedra, which have no smearing but converge more slowly with the k-mesh. The density, the spin and orbital moments and the elements' shares have a Gaussian smearing of 0.1 eV. The PAW data and the cutoff, of 627 eV, are the defaults of the DFT code.", "The remaining notes are on the crystal's structure and ground state.", "In its magnetic order, a distortion shifts atoms by up to 0.01 Å, which is averaged out in the structure that is given."]}, "run_times": {"this_property": ["r²SCAN single point (20 atoms, 180 k-points, spin-polarised): 94 s on 8 vCPUs (Intel Xeon).", "NumPy and SciPy, dipolar sum over the spin density: 15 s on 8 vCPUs (Intel Xeon).", "r²SCAN single point with force-theorem magnetic anisotropy, continued from the converged state (20 atoms, 180 k-points, 1,440-point k-mesh for the non-self-consistent bands, spin-polarised): 13 min on 8 vCPUs (Intel Xeon).", "Together these used 2.0 vCPU-hours."]}}